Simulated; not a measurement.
{"formula": "KCe2CuS4", "space_group": "Cmcm", "property": "magnetic ground state among collinear orders", "method": {"name": "r²SCAN", "program": "dft", "known_error": "On compounds of Ce, Yb and the actinides in our tests, it told rightly whether a magnet has a net moment or is an antiferromagnet in 29 of 41, and gave moments to 30 of 43 that have no magnetic order. Its competing phases and elements may have used any of our builds. Put on one zero, their energies agreed within 0.13 meV per atom in nine of ten, but about one magnetic run in fifty ended in another state."}, "notes": ["The moments are spins alone, and a site's is that within a sphere whose radius is about 0.4 of its atom's shortest bond.", "r²SCAN leaves the 4f electron of trivalent Ce at the Fermi level, which can make an insulator a metal. A partly filled 4f shell has several states in r²SCAN, and a calculation can end in one that is up to 0.1 eV per atom above the lowest.", "Beside the open 4f shell of trivalent Ce, Eu or Yb, the gap in r²SCAN usually opens at the 4f levels, and was 4 to 8 times too narrow in our tests on five oxides.", "The moment on Ce is the spin alone, without the orbital moment, which opposes the spin and is usually larger."], "caution": "Some of these results are doubtful; see the notes after them.", "values": {"magnetic_order": "antiferromagnetic", "kind_of_order_is_decided_in_this_method": false, "net_moment_μB_per_formula_unit": 0.0, "site_moments_μB": {"Ce": [1.0, -1.0]}, "list_of_orders": [{"order": "the ground state's order (spins opposed in all of the Ce–Ce pairs at 4.11 Å, none at 4.14 Å, half at 4.20 Å, all at 5.30 Å and all at 5.83 Å)", "energy_meV_per_magnetic_atom": -0.8}, {"order": "spins opposed in none of the Ce–Ce pairs at 4.11 Å, all at 4.14 Å, none at 4.20 Å, all at 5.30 Å and all at 5.83 Å", "energy_meV_per_magnetic_atom": -0.6}, {"order": "spins opposed in none of the Ce–Ce pairs at 4.11 Å, all at 4.14 Å, all at 4.20 Å, all at 5.30 Å and all at 5.83 Å", "energy_meV_per_magnetic_atom": -0.4}, {"order": "spins opposed in all of the Ce–Ce pairs at 4.11 Å, none at 4.14 Å, half at 4.20 Å, none at 5.30 Å and all at 5.83 Å", "energy_meV_per_magnetic_atom": -0.4}, {"order": "parallel spins", "energy_meV_per_magnetic_atom": 0}]}, "structure": {"cell": {"a": 4.109, "b": 14.002, "c": 14.037}, "sites": [["K", "4c", 0, 0.1056, 0.25], ["Ce", "8f", 0, 0.3654, 0.0612], ["Cu", "4c", 0, 0.8357, 0.25], ["S", "4a", 0, 0, 0], ["S", "4c", 0, 0.4263, 0.25], ["S", "8f", 0, 0.2622, 0.6158]], "relaxed_in": "r²SCAN", "starting_structure": "a calculated one, made by putting other elements into a structure from the Materials Project or the Crystallography Open Database and relaxing it with the learned potential PET-OMat"}, "ground_state": {"method": "r²SCAN", "program": "dft", "energy_above_hull_meV_per_atom": 0}, "notes_on_the_results": {"notes": ["By their coarse meshes of k-points, the list's energies can be several meV off.", "The lowest orders that were compared lie within 1 meV per magnetic atom of each other, so in this method the crystal would order only below about 10 K, if at all, unless other pairs of spins couple more strongly.", "The magnetic order is undecided, since the lowest states are too close to rank with confidence. One of them has a net moment of 2.0 μB per formula unit, and the values are for another. Spins are opposed in all of the Ce–Ce pairs at 4.11 Å and in none at 4.14 Å. The pairs that S bridges at over 140° are Ce–S–Ce at 5.30 Å (144°) and 5.83 Å (180°), all opposed.", "This is the lowest state found from 15 collinear starts. The list's distances and energies, per Ce, are from rougher runs with fewer k-points, on the structure relaxed from parallel spins. With the full k-points, and relaxed only where that promised a gain, this state lies 0.5 meV per Ce below parallel spins. Relaxing this order promised next to no gain, so its structure is the one to which the parallel start relaxed. The gap depends on the order: in r²SCAN and on the same k-points, another state, with a net moment of 2.0 μB per formula unit, has a gap that is 0.12 eV narrower. The list leaves out further states, from −0.4 up."]}}